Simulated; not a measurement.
{"formula": "BeSiN2", "space_group": "I-42d", "property": "point defect", "of": {"defect": "Be on Si's site"}, "method": {"name": "r²SCAN supercell at one k-point, searched from several starting structures in PBEsol, corrected for its size, and set against HSE06's band edges", "program": "VASP 6.6.1, with our DFT code for the band edges and the permittivity, our DFT code for the search for higher spins, and pydefect 0.10.1 for the correction", "known_error": "This sort of defect wasn't checked systematically, but donors' levels deeper than 0.1 eV were 0.4 eV from measured ones on average, and anion vacancies' 0.6 eV, and localised holes were up to 0.8 eV too deep; formation energies were 0.5 eV off for Schottky and Frenkel pairs, nearly all in halides, and a like calculation of neutral oxygen vacancies was 0.8 eV off."}, "notes": ["Charges from +4 to −2 were calculated, in a supercell of 96 atoms whose images lie 9.5 Å apart. There, at one mean-value k-point, away from Γ, VASP relaxed 23 defect structures with PBEsol, and then, with r²SCAN, the best at each charge that the defect held. A relaxation stops, often at its first step in the second functional, once it is predicted to gain under 4 meV more in the first or 8 meV in the second, and that gain is counted. One that runs out of steps may have up to 50 meV left. The size correction (after Kumagai and Oba) uses a static permittivity of 8.2 to 8.4 by axis.", "Aligned by the mean electrostatic potential, HSE06's valence-band top lies 0.69 eV below r²SCAN's, and its conduction-band bottom 0.03 eV below r²SCAN's, whose gap is 4.21 eV with the supercell's settings. Unless it is said below, a deep level stays put while those edges move, so its depth changes by that edge's shift.", "The remaining notes are on the crystal's structure and ground state.", "The gap in r²SCAN is typically 20 to 30% too narrow, by our tests."], "caution": "Some of these results are doubtful; see the notes after them.", "values": {"host_band_gap_eV": 4.87, "stable_charges": null, "transition_levels": [{"charges": "+2/+1", "above_valence_band_eV": null, "below_conduction_band_eV": null}, {"charges": "+1/0", "above_valence_band_eV": null, "below_conduction_band_eV": null}, {"charges": "0/-1", "above_valence_band_eV": null, "below_conduction_band_eV": null}, {"charges": "-1/-2", "above_valence_band_eV": null, "below_conduction_band_eV": null}], "formation_energy_with_fermi_level_at_valence_band_top_eV": {"+2": null, "+1": null, "0": null, "-1": 5.55, "-2": 7.85}, "formation_energy_with_fermi_level_in_mid_gap_eV": null, "growth_for_these_energies": {"favours_the_defect": "most", "chemical_potentials_from_elements_at_0_K_eV": {"Be": -1.34, "Si": -2.18}, "in_equilibrium_with": ["N₂ gas at 1000 K and 1 bar", "solid Be₃N₂ from the Materials Project"]}, "opposite_growth": {"chemical_potentials_from_elements_at_0_K_eV": {"Be": -1.1, "Si": 0.0}, "in_equilibrium_with": ["elemental Si", "solid Si₃N₄ from the Materials Project"], "adds_to_formation_energy_eV": 1.94}, "unpaired_electrons": {"+2": null, "+1": null, "0": null, "-1": 1, "-2": 0}, "capture_of_a_carrier": {"charge_before": -1, "captures": "electron", "zero_phonon_line_eV": 2.57, "relaxation_energy_eV": 1.12, "mean_phonon_energy_meV": 84, "huang_rhys_factor": 13.4, "classical_barrier_to_nonradiative_capture_eV": 0.46, "emission_peak_if_radiative_eV": 1.44, "emission_width_at_300_K_eV": 0.75}}, "structure": {"cell": {"a": 4.051, "c": 8.116}, "sites": [["Be", "4a", 0, 0, 0], ["Si", "4b", 0, 0, 0.5], ["N", "8d", 0.2558, 0.25, 0.125]], "relaxed_in": "r²SCAN", "starting_structure": "a calculated one from the Alexandria database"}, "ground_state": {"method": "r²SCAN", "program": "our DFT code", "energy_above_hull_meV_per_atom": 0, "magnetic_order": "none"}, "notes_on_the_results": {"notes": ["The level (0/−1) isn't settled, since if the localised hole comes out too deep, it comes out too near the valence band. At the level (−1/−2) the hole is localised on a single N (one with 3 Be and 1 Si neighbours). Its energy is taken from the orbital that it empties, in the distorted cell with that orbital filled, since r²SCAN would spread it out, and moves with the valence-band top from r²SCAN to HSE06.", "At a charge of −2, it has 4 N at 1.76 Å, where Si had 4 N at 1.74 Å. At a charge of 0, it has 4 N at 1.65 to 1.70 Å, where Si had 4 N at 1.74 Å, and lies 0.3 Å off the site, and two N have formed a bond of 1.63 Å. At a charge of +1, with one unpaired electron and 72% of the atoms' spin on two N, it has 4 N at 1.60 to 1.82 Å, where Si had 4 N at 1.74 Å, and lies 0.3 Å off the site, and 2 N atoms have moved 0.8 Å off their sites, and two N have formed a bond of 1.44 Å. At a charge of +2, with two unpaired electrons and 71% of the atoms' spin on two N, it has 4 N at 1.58 to 1.80 Å, where Si had 4 N at 1.74 Å, and lies 0.4 Å off the site, and 2 N atoms have moved 0.8 Å off their sites, and two N have formed a bond of 1.32 Å. At a charge of −1 the defect has the localised hole. 60% of its orbital is on one N. The N's 3 bonds to Be, of 1.69 to 1.76 Å, lengthen by between 0.02 and 0.44 Å, and its bond to Si, of 1.69 Å, lengthens by 0.04 Å. The N moves 0.22 Å relative to those neighbours.", "Where a closed shell's last filled and first empty orbitals lay close in energy and were at least partly localised, our DFT code relaxed it in r²SCAN both without spin and as a triplet. For the charge of +2, where they lay 0.38 eV apart, the triplet was then relaxed in VASP too, and there it lies 0.22 eV lower than the closed shell, and so takes its place. No state with opposed spins and no net moment was sought.", "At a charge of −1 the defect can capture an electron from the conduction-band bottom, which frees 2.57 eV. The atoms then move, by 1.2 amu^½ Å in mass-weighted distance, and give 1.12 eV to phonons, so the emission peaks at 1.44 eV. Of that relaxation, 0.22 eV is the correction for the cell's size, mostly for the ions' polarisation beyond it. The motion and its forces are only those within the cell. By the forces that set off that motion, the phonons' mean energy is 84 meV, and so the Huang–Rhys factor is 13. That makes the band 0.72 eV wide at half its height in the cold, and 0.75 eV at 300 K. The two states' parabolas cross 0.46 eV up, which is the classical barrier to capture without light. Any error in HSE06's gap passes into these energies. Stiff modes rule the phonons' mean energy, so the Huang–Rhys factor is a lower bound. In our tests in GaN, this method's emission peaks were 0.15 to 0.9 eV too low.", "This method gives each carrier all of its band edge's move from r²SCAN to HSE06, or none of it, though a carrier may really take a part. Carriers that several atoms near the defect share are given none, which may leave the calculated state too low at a charge of +3, +2 and +1. Carriers in a wide orbital are given all of it, which raises the calculated state by 4.1 eV at a charge of +4 and 0.7 eV at +3, and may be too much. So the energy at a charge of +4, +3 or +2 turns on that, and isn't settled. That leaves the list of stable charges and the level (+2/+1) unsettled.", "N₂ is taken as no richer than at 1000 K and 1 bar, and all else is at 0 K. With the Fermi level near enough to the conduction-band bottom its energy is below zero, so it would form until it had pushed the Fermi level back.", "The charge 0 came out stable by no more than this method's error, so it may not be stable at all. Each charge's spin was chosen at a k-point that splits degenerate levels, and in PBEsol unless another came close there or a triplet was run as above, so a higher one may be the true one. This Be has no valence electron left to give once the defect's charge is −2, so at 0 the further holes are on the host's atoms. Only the nearest neighbours are listed, so longer bonds may be left out. HSE06 often makes so wide a gap too narrow, by a few tenths of an eV or, in the widest, by over 2 eV, so levels may lie further from one edge or both than is given, and one just inside the true gap may be missed. The edges' error also passes into the formation energies of charged states, and of those with a shallow or localised carrier.", "Another form of this crystal is 2 meV per atom lower, so this one may be unstable to a distortion that this supercell can't hold.", "With two or more holes, this defect may have a lower structure than the search found, since the atoms around it can then bond or move in more ways than were tried. So the values that this is likeliest to change aren't given, and the others are for the structures that were found."]}, "run_times": {"this_property": ["Our DFT code, r²SCAN single point (8 atoms, 128 k-points): 5 s on 4 vCPUs (Intel Xeon).", "Our DFT code, HSE06 single point with band energies (8 atoms, 75 k-points, bands at 1 k-point): 8 s on 16 vCPUs (Intel Xeon).", "Our DFT code, r²SCAN single point with band energies (8 atoms, 245 k-points, bands at 4 k-points): 5 s on 4 vCPUs (Intel Xeon).", "Our DFT code, r²SCAN DFPT Γ-point phonons, permittivity and Born charges with their ground state (8 atoms, 128 k-points, further k-points of its own for the field's response): 17 s on 4 vCPUs (AMD EPYC).", "pydefect, finite-size charge corrections, 30 runs: 2 to 6 s each on 4 vCPUs, summing to 83 s.", "Our DFT code, r²SCAN relaxation of a supercell's atoms, to compare its spins, 2 runs (96 atoms, 1 k-point): 72 s (3 steps) and 7.8 min (spin-polarised, 7 steps) on 4 vCPUs (Intel Xeon).", "Its runs, timed or not, include those on the perfect crystal, and any on an element, but not those behind its hull of competing phases."]}}